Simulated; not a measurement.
{"formula": "Ba6AuP2I3", "space_group": "C2/m", "property": "magnetic ground state among collinear orders", "method": {"name": "r²SCAN+rVV10", "program": "dft", "known_error": "On metals with no moment on V to Ni or in an f shell in our tests, it told rightly whether a magnet has a net moment or is an antiferromagnet in 4 of 7, gave moments to 7 of 18 that have no magnetic order, and made weak magnets' moments several times too large. Its competing phases and elements may have used any of our builds. Put on one zero, their energies agreed within 0.13 meV per atom in nine of ten, but about one magnetic run in fifty ended in another state."}, "notes": ["The moments are spins alone, and a site's is that within a sphere whose radius is about 0.4 of its atom's shortest bond.", "A label such as Ba1 counts that element's sites, in the structure's order.", "The values leave out spin–orbit coupling.", "The ground state's band edges weren't searched for again with spin–orbit coupling, so its gap with that may be too wide. The ground state's two gaps alone don't show whether spin–orbit coupling has inverted the bands."], "caution": "Some of these results are doubtful; see the notes after them.", "structure": {"cell": {"a": 8.228, "b": 14.146, "c": 8.738, "beta": 108.43}, "sites": [["Ba", "4i", 0.2748, 0, 0.7925], ["Ba", "8j", 0.238, 0.1701, 0.2043], ["Au", "2a", 0, 0, 0], ["P", "4g", 0, 0.3332, 0], ["I", "2d", 0, 0.5, 0.5], ["I", "4h", 0, 0.1677, 0.5]], "relaxed_in": "r²SCAN+rVV10", "starting_structure": "a calculated one from the Alexandria database"}, "values": {"magnetic_order": "antiferromagnetic", "kind_of_order_is_decided_in_this_method": true, "net_moment_μB_per_formula_unit": 0.0, "site_moments_μB": {"Ba1": [0.05, -0.05], "Ba2": [0.06, -0.06, 0.04, -0.04], "Au": [0.12, -0.12], "I2": [0.01, -0.01]}, "list_of_orders": [{"order": "the ground state's order (spins opposed in half of the Au–Au pairs at 8.13 Å and none at 8.74 Å)", "energy_meV_per_magnetic_atom": -12.5}, {"order": "spins opposed in all of the Au–Au pairs at 8.13 Å and all at 8.74 Å", "energy_meV_per_magnetic_atom": -6.6}, {"order": "spins opposed in none of the Au–Au pairs at 8.13 Å and all at 8.74 Å", "energy_meV_per_magnetic_atom": -6.5}, {"order": "spins opposed in all of the Au–Au pairs at 8.13 Å and none at 8.74 Å", "energy_meV_per_magnetic_atom": -0.5}, {"order": "parallel spins", "energy_meV_per_magnetic_atom": 0}]}, "ground_state": {"method": "r²SCAN+rVV10", "program": "dft", "energy_above_hull_meV_per_atom": 39}, "notes_on_the_results": {"notes": ["By their coarse meshes of k-points, the list's energies can be several meV off.", "Spins are opposed in half of the Au–Au pairs at 8.18 Å and in all at 8.23 Å. Each spin is spread over several atoms or lies between them. The spin density's absolute value adds up to 1.92 μB per formula unit, and the moments within atomic spheres, without their signs, to 0.44. The state that counts as parallel spins has a net moment of 2.00 μB per formula unit. DFT often gives a metal weak moments that the real one lacks, so this one's may not be real.", "This is the lowest state found from 18 collinear starts. The list's distances and energies, per Au, are from rougher runs with fewer k-points, on the structure relaxed from parallel spins. With the two compared states relaxed and with the full k-points, this state lies 13.6 meV per Au below parallel spins. Most of the moment lies outside the spheres of the atoms that count as magnetic, so these energies aren't couplings between those atoms' spins. The list leaves out the starts that lost their opposed spins, or that were compared only on other k-points, and some higher states. On the structure relaxed from parallel spins, this order lies 7.9 meV per Au below them with the full k-points, and 8.2 below them with a finer mesh.", "In its magnetic order, a distortion strains the crystal by up to 1.5% and shifts atoms by up to 0.07 Å, which is averaged out in the structure that is given.", "The ground state's bands, in r²SCAN+rVV10, touch or overlap only slightly, and that functional can close a real gap."]}}